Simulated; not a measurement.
{"material": "Two layers of InSe, parallel, at −1% biaxial strain", "series": ["Two layers of InSe, parallel: the biaxial strain changes"], "method": "Plane-wave PAW DFT in VASP, with static nuclei and a dipole correction, for a free-standing stack. It's relaxed in r²SCAN+rVV10 at 380 eV and 9×9 k-points, and again in each of rev-vdW-DF2, optB86b-vdW and LDA, on that method's own lattice. The lattice is the lone layer's, with the stated strain (positive is tensile). HSE06-D3(BJ) gives single points on the r²SCAN+rVV10 structures, at 350 eV and 6×6 k-points. Levels are generalised Kohn–Sham ones, on the mesh and the lines of symmetry, or for HSE06 on its mesh and at the main method's edges and valleys. Spin–orbit coupling is left out unless it's named, and starts with spin were tried in r²SCAN+rVV10. Each layer's type of structure is assumed, and it may never have been made in that form. The whole upper layer is shifted along the cell's long diagonal, and at each shift only its mean place in the plane is held. Each stacking keeps its symmetry, which in the hollows is threefold. Barriers and stresses are read from a Fourier series through those energies and slopes. Real bilayers switch by moving their walls, so the barrier gives no coercive field. The FFT grids are set by hand, so that compared runs share them, and VASP warns wherever one is under its accurate size.", "definitions": "In the eclipsed stacking the facing anions lie over each other, and the hollow ones are a third and two thirds of the cell's long diagonal from it. A stacking's letters are its planes' sites from the bottom, with capitals for the anions and a space between layers. Two layers are parallel if the sites run the same way from the first plane of each to its second. The binding energy is against the layers alone on the same lattice, per area of one interface, and a spacing is between the facing planes of atoms. The potential's step is the electrostatic potential in the vacuum above less that below, and so is positive where the dipole points up. An electron's vacuum level is that much higher below than above. The polarisation is the dipole per area, which is ε₀ times the step. The moved electrons are those that cross the middle of a gap as the layers are put together.", "known_errors": ["Against measurements, r²SCAN+rVV10's mean absolute error, as a share of their mean, is 16% for the steps of BN's and four dichalcogenides' parallel stacks of 2 to 6 layers (chiefly Wang et al., arXiv:2108.07659, and Cao et al., arXiv:2407.20303; 14 values, mostly too low; 18% in changes between like cases, with 13 of 16 the right way; mark met); 2.8% for a BN bilayer's steps up to 1.7 GPa (arXiv:2609.30491; 5 values, mostly too high; 13% in changes between like cases, with 10 of 10 the right way; mark met); 6% for the splittings at K between the layers of WSe₂ (2 values; 36% in changes between like cases, with 1 of 1 the right way; mark met); 7% for bilayers' shear modes (10 values, mostly too low; 29% in changes between like cases, with 4 of 4 the right way; mark met); 6% for their breathing modes (7 values, mostly too low; 48% in changes between like cases, with 5 of 5 the right way; mark met); 51% for a shear wall's width in WS₂ (Weston et al., arXiv:1911.12664, who don't define it; 1 value, too high; mark missed); 0.3% for hexagonal layers' lattice constants, against their bulk crystals' (11 values, mostly too high; 2.2% in changes between like cases, with 53 of 53 the right way; mark met); 1.6% for the distances between layers' middles, against their bulk crystals' (13 values, mostly too high; 3.4% in changes between like cases, with 67 of 67 the right way; mark met). The marks are our own, and were set beforehand.", "Barriers and binding energies weren't checked against measurements. In an early sample of these bilayers, the bridge's energy differs from the RPA's by 6% (40 cases, and 30% at worst) in r²SCAN+rVV10, and by 77% (40 cases, mostly above, and 124% at worst) in HSE06-D3(BJ). Neither the RPA nor HSE06-D3(BJ) has its own spacings, on which that energy depends steeply.", "The LDA has no long-range dispersion. Its binding energies in an early sample of bilayers differ from r²SCAN+rVV10's by 34% (144 cases, mostly below, and 50% at worst).", "In an early sample, Quantum ESPRESSO differs from VASP by 7% (47 cases, mostly below, and at worst −9.9 against +1.9 mV) in the step, and 11% (56 cases, mostly below, and 18% at worst) in the bridge's energy. Each such percentage is the sum of the differences' sizes over the sum of the values'. A later case can differ by more than the sample's worst.", "A Janus layer's own step differs between the codes through Quantum ESPRESSO's potentials, which were made for PBE. In one MoSSe layer its step is 11% under VASP's with PseudoDojo's and 5% over with SG15's, while harder potentials move VASP's by under 2%.", "Band edges and gaps weren't checked against measurements. These methods' gaps, HSE06's included, are usually under a free layer's quasiparticle gap."], "layers_from_the_bottom": [{"layer": "InSe", "structure": "of GaSe's type", "r²SCAN+rVV10": {"own_lattice_constant_A": 4.005, "strain_percent": -1.0, "size_of_its_own_step_V": 0.0}}], "symmetry": "The two hollow stackings are each other's mirror images, with the same energy and opposite dipoles. So only the first is listed, and the bridge and the eclipsed stacking have no vertical dipole.", "lattice_constant_A": {"r²SCAN+rVV10": 3.965, "rev-vdW-DF2": 3.994, "optB86b-vdW": 3.982, "LDA": 3.912}, "binding_energy_in_the_lower_hollow_meV_per_A2": {"r²SCAN+rVV10": 14.82, "LDA": 10.05}, "stackings": {"first hollow": {"sites": "AbbA BccB", "spacing_A": {"r²SCAN+rVV10": 3.142, "rev-vdW-DF2": 3.03, "optB86b-vdW": 3.031, "LDA": 2.894}, "potential's_step_mV": {"r²SCAN+rVV10": -4.5, "rev-vdW-DF2": -13.7, "optB86b-vdW": -13.5, "LDA": -18.4, "HSE06-D3(BJ)": -3.4}, "upward_force_left_on_the_upper_layer_eV_per_A_per_cell": {"HSE06-D3(BJ)": -0.097}, "electrons_moved_up_1e12_per_cm2": {"r²SCAN+rVV10": [0.36]}, "rise_of_the_mean_potential_at_the_atoms_between_the_layers_mV": {"r²SCAN+rVV10": -4.7, "rev-vdW-DF2": -13.5, "rev-vdW-DF2 with spin–orbit coupling": -13.7, "optB86b-vdW": -13.1, "LDA": -19.6, "HSE06": -3.3}, "shear_mode_of_rigid_layers_per_cm": {"r²SCAN+rVV10": 12.4, "optB86b-vdW": 12.8, "LDA": 13.8}, "breathing_mode_of_rigid_layers_per_cm": {"r²SCAN+rVV10": 22.7, "rev-vdW-DF2": 23.0, "optB86b-vdW": 23.1, "LDA": 24.3}, "gap_eV": {"r²SCAN+rVV10": 1.709, "rev-vdW-DF2": 1.109, "rev-vdW-DF2 with spin–orbit coupling": 1.085, "optB86b-vdW": 1.186, "LDA": 1.233, "HSE06": 2.06}, "valence_and_conduction_edges_against_the_vacuum_above_eV": {"r²SCAN+rVV10": [-6.005, -4.296], "rev-vdW-DF2": [-5.898, -4.789], "rev-vdW-DF2 with spin–orbit coupling": [-5.865, -4.78], "optB86b-vdW": [-5.874, -4.688], "LDA": [-5.851, -4.617], "HSE06": [-6.223, -4.164]}, "their_places": {"r²SCAN+rVV10": ["0.19 of the way from Γ to K, with 50% and 50% on the layers from the bottom", "Γ, with 49% and 51% on the layers from the bottom"], "rev-vdW-DF2 with spin–orbit coupling": ["0.19 of the way from Γ to K, with 50% and 50% on the layers from the bottom", "Γ, with 49% and 51% on the layers from the bottom"], "HSE06": ["0.19 of the way from Γ to K, with 50% and 50% on the layers from the bottom", "Γ, with 49% and 51% on the layers from the bottom"]}}, "bridge": {"sites": "midway between the hollows", "energy_over_the_first_hollow_meV_per_cell": {"r²SCAN+rVV10": 17.55, "LDA": 19.5, "HSE06-D3(BJ)": 27.87}, "spacing_A": {"r²SCAN+rVV10": 3.279, "LDA": 3.048}, "upward_force_left_on_the_upper_layer_eV_per_A_per_cell": {"HSE06-D3(BJ)": -0.095}}, "eclipsed": {"sites": "AbbA AbbA", "energy_over_the_first_hollow_meV_per_cell": {"r²SCAN+rVV10": 81.37, "LDA": 76.22, "HSE06-D3(BJ)": 131.92}, "spacing_A": {"r²SCAN+rVV10": 3.872, "rev-vdW-DF2": 3.774, "optB86b-vdW": 3.761, "LDA": 3.693}, "upward_force_left_on_the_upper_layer_eV_per_A_per_cell": {"HSE06-D3(BJ)": -0.082}}}, "sliding_between_the_hollows": {"change_in_the_step_from_the_first_to_the_second_mV": {"r²SCAN+rVV10": 9.0, "rev-vdW-DF2": 27.5, "optB86b-vdW": 27.1, "LDA": 36.8, "HSE06-D3(BJ)": 6.9}, "half_the_change_in_polarisation_pC_per_m": {"r²SCAN+rVV10": 0.04, "rev-vdW-DF2": 0.122, "optB86b-vdW": 0.12, "LDA": 0.163, "HSE06-D3(BJ)": 0.03}, "methods_agree_on_that_change's_sign": "yes", "barrier_from_the_lower_hollow_meV_per_cell": {"r²SCAN+rVV10": 17.55, "LDA": 19.5}, "barrier_from_the_lower_hollow_meV_per_A2": {"r²SCAN+rVV10": 1.289, "LDA": 1.472}, "largest_shear_stress_out_of_the_lower_hollow_MPa": {"r²SCAN+rVV10": 284.0, "LDA": 335.0}}, "lone_wall_between_opposite_domains": {"model": "These are worked out from each method's sliding curve and the layer's stiffness, by the continuum Frenkel–Kontorova model of two flat sheets that share the strain, and not from a cell with a wall in it. A shear wall runs along the slip, and a tensile one across it. The width is the slip over its steepest gradient.", "layer's_C11_and_C12_N_per_m": {"r²SCAN+rVV10": [62.8, 19.0], "rev-vdW-DF2": [55.2, 15.9], "optB86b-vdW": [56.0, 16.4], "LDA": [61.5, 18.7]}, "shear_wall's_energy_eV_per_nm": {"r²SCAN+rVV10": 0.641, "optB86b-vdW": 0.629, "LDA": 0.678}, "shear_wall's_width_nm": {"r²SCAN+rVV10": 3.73, "optB86b-vdW": 3.47, "LDA": 3.4}, "tensile_wall's_energy_eV_per_nm": {"r²SCAN+rVV10": 1.085, "optB86b-vdW": 1.058, "LDA": 1.15}, "tensile_wall's_width_nm": {"r²SCAN+rVV10": 6.31, "optB86b-vdW": 5.83, "LDA": 5.77}}, "r²SCAN+rVV10_along_the_long_diagonal": {"shift_from_the_eclipsed_stacking_A": [0.0, 1.145, 2.289, 2.862, 3.434], "energy_meV_per_cell": [81.37, 51.79, 0.0, 9.95, 17.55], "spacing_A": [3.872, 3.559, 3.142, 3.218, 3.279], "potential's_step_mV": [0.0, -0.1, -4.5, -2.3, 0.0]}, "r²SCAN+rVV10_structure_in_the_first_hollow": {"cell_A": [[3.4338, -1.9825, 0.0], [3.4338, 1.9825, 0.0], [0.0, 0.0, 28.0]], "fractional_positions": {"Se": "0.0000 0.0000 0.2514; 0.0000 0.0000 0.4439; 0.3333 0.3333 0.5561; 0.3333 0.3333 0.7486", "In": "0.3333 0.3333 0.2979; 0.3333 0.3333 0.3974; 0.6667 0.6667 0.6026; 0.6667 0.6667 0.7021"}}, "run_times": ["r²SCAN+rVV10 relaxation in VASP, 8 runs (4 to 8 atoms): 89 to 678 s each on 8 vCPUs (AMD EPYC, Intel Xeon).", "r²SCAN+rVV10 relaxation in VASP, 4 runs (8 atoms): 677 to 903 s each on 16 vCPUs (AMD EPYC).", "r²SCAN+rVV10 single point and bands in VASP (8 atoms): 246 s on 16 vCPUs (AMD EPYC).", "r²SCAN+rVV10 single points in VASP (8 atoms): 884 s on 8 vCPUs (Intel Xeon).", "rev-vdW-DF2 relaxation in VASP, 10 runs (4 to 8 atoms): 53 to 266 s each on 8 vCPUs (AMD EPYC, Intel Xeon).", "rev-vdW-DF2 single point and bands in VASP (8 atoms): 139 s on 16 vCPUs (AMD EPYC).", "rev-vdW-DF2 single point and bands with spin–orbit coupling in VASP (8 atoms): 296 s on 32 vCPUs (Intel Xeon).", "rev-vdW-DF2 single points in VASP (8 atoms): 375 s on 8 vCPUs (AMD EPYC).", "optB86b-vdW relaxation in VASP, 10 runs (4 to 8 atoms): 43 to 420 s each on 8 vCPUs (AMD EPYC).", "optB86b-vdW single point and bands in VASP (8 atoms): 143 s on 16 vCPUs (AMD EPYC).", "optB86b-vdW single points in VASP (8 atoms): 496 s on 8 vCPUs (AMD EPYC).", "LDA relaxation in VASP, 10 runs (4 to 8 atoms): 17 to 396 s each on 8 vCPUs (AMD EPYC, Intel Xeon).", "LDA single point and bands in VASP (8 atoms): 81 s on 16 vCPUs (AMD EPYC).", "LDA single points in VASP (8 atoms): 221 s on 8 vCPUs (AMD EPYC).", "HSE06-D3(BJ) single point in VASP, 3 runs (8 atoms): 705 to 1,311 s each on 32 vCPUs (AMD EPYC).", "r²SCAN+rVV10 single points with spin in VASP (8 atoms): 565 s on 8 vCPUs (AMD EPYC).", "r²SCAN+rVV10 single points of the layers, together and alone, in VASP (8 atoms): 582 s on 8 vCPUs (AMD EPYC)."]}